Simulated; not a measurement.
{"formula": "C5H6AgNO3", "space_group": "P2_1/c", "property": "refractive index and optical absorption", "method": {"name": "r²SCAN+rVV10 by independent particles, moved to HSE06's gap, without excitons, local fields, phonons or spin–orbit coupling", "program": "dft", "known_error": "In our tests on 54 crystals with direct gaps over 1.2 eV, it missed the refractive index measured below the gap by 3% on average, while Abbe numbers were about a quarter too high, and absorption near the edge was often only half the measured."}, "notes": ["Local fields would lower the index and the absorption most for light polarised perpendicular to its layers. In our tests on four layered semiconductors, that index less the one within the layers was 0.2 to 0.6 too high, so a large birefringence may be half the real one, and a small one many times too small or of the wrong sign.", "The remaining notes are on the crystal's structure and ground state.", "r²SCAN+rVV10 puts Cu's and Ag's filled d levels too high, so such a compound's gap is typically 0.6 to 1.1 eV too narrow, and can close."], "structure": {"cell": {"a": 7.282, "b": 5.072, "c": 16.967, "beta": 111.45}, "sites": [["Ag", "4e", 0.0609, 0.223, 0.0505], ["C", "4e", 0.1777, 0.0391, 0.8319], ["C", "4e", 0.2211, 0.1149, 0.7544], ["C", "4e", 0.2902, 0.2585, 0.3989], ["C", "4e", 0.3576, 0.7245, 0.5896], ["C", "4e", 0.4447, 0.1392, 0.3657], ["O", "4e", 0.1422, 0.0205, 0.6827], ["O", "4e", 0.2396, 0.6569, 0.0261], ["O", "4e", 0.335, 0.499, 0.6156], ["N", "4e", 0.3601, 0.1957, 0.276], ["H", "4e", 0.0185, 0.0497, 0.8166], ["H", "4e", 0.1898, 0.1033, 0.4018], ["H", "4e", 0.2236, 0.6649, 0.3489], ["H", "4e", 0.3594, 0.16, 0.9624], ["H", "4e", 0.4032, 0.1094, 0.2313], ["H", "4e", 0.4661, 0.572, 0.8777]], "relaxed_in": "r²SCAN+rVV10", "starting_structure": "a measured one from the Crystallography Open Database"}, "values": {"refractive_index_at_long_wavelengths": 1.73, "electronic_permittivity": 2.98, "refractive_index_at_589_nm": 1.75, "refractive_index_at_589_nm_by_polarisation": {"at 30° from a": 1.68, "along b": 1.76, "at 52° from c": 1.82}, "birefringence_at_long_wavelengths": 0.129, "birefringence_at_589_nm": 0.141, "abbe_number": 42, "onset_of_direct_absorption_at_1_per_μm_eV": 4.96, "onset_above_band_gap_eV": 0.1, "onset_of_direct_absorption_at_10_per_μm_eV": 5.66, "direct_absorption_at_589_nm_per_μm": 0, "efficiency_of_an_ideal_solar_cell_0.5_μm_thick_by_direct_absorption_percent": 0.0}, "ground_state": {"method": "r²SCAN+rVV10", "program": "dft", "energy_above_hull_meV_per_atom": 188, "magnetic_order": "none"}, "notes_on_the_results": {"notes": ["Every transition is moved up by 1.29 eV, which makes the least direct gap 4.87 eV, as in HSE06. That is also its band gap, to within 0.02 eV.", "The transition across r²SCAN+rVV10's least direct gap, at Γ, is forbidden or nearly so: its Kane energy 2|p|²/m is under 0.01 eV. The first transition at that point whose mean Kane energy is 1 eV or more lies 0.94 eV higher.", "Some polarisation reaches 1 per μm at 4.94 eV, and at 5.61 eV all of them do, a spread of 0.67 eV. The first polarisation lies along b and the last at 34° from c, 90° apart. In between, the strongest absorption falls back to 1.9 per μm, at 5.36 eV.", "Up to 12 eV, the mean ε₂, smoothed by 0.1 eV, has 6 peaks, of which the lowest in energy and the most prominent are 0.33 at 5.1 eV, 1.3 at 5.8 eV, 2.5 at 7.6 eV and 2.3 at 8.8 eV.", "The onsets share the error of HSE06's gap. In our tests on crystals other than halides to which it gave 4 to 6 eV, HSE06 missed 14 measured band gaps by 0.4 eV on average, nearly always too narrow, and 28 edges of absorption by as much, either way.", "The remaining notes are on the crystal's structure and ground state.", "Its volume ends 8% smaller than in the measured structure from which it began. The calculation leaves out thermal and zero-point expansion."]}, "run_times": {"this_property": ["HSE06 single point with band energies (64 atoms, 12 k-points, bands at 8 k-points): 46 s on 16 vCPUs (AMD EPYC).", "r²SCAN+rVV10 single point with independent-particle optics (64 atoms, 36 k-points, 18-point k-mesh for the optics, 283 bands, k·p interpolation between the k-points): 43 s on 16 vCPUs (AMD EPYC).", "r²SCAN+rVV10 single point with independent-particle optics (64 atoms, 36 k-points, 1 k-point for the optics, 94 empty bands): 39 s on 16 vCPUs (AMD EPYC).", "Together these used 34 vCPU-minutes."]}}